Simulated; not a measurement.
{"formula": "FeNiSi", "space_group": "P6_3/mmc", "property": "magnetic ground state among collinear orders", "method": {"name": "r²SCAN", "program": "dft", "known_error": "On metals of V to Ni other than oxides and halides in our tests, it told rightly whether a magnet has a net moment or is an antiferromagnet in 82 of 96, made strong magnets' net moments 14% too large on average, and gave moments to 13 of 22 that have no magnetic order. Its competing phases and elements may have used any of our builds. Put on one zero, their energies agreed within 0.13 meV per atom in nine of ten, but about one magnetic run in fifty ended in another state."}, "notes": ["The moments are spins alone, and a site's is that within a sphere whose radius is about 0.4 of its atom's shortest bond.", "r²SCAN puts the magnetic metals Cr, Fe and Co too low in energy beside many of their compounds, so one that has been made can seem unstable, most of all where that element is among its competing phases.", "Plain r²SCAN's moments in the antiferromagnetic metals that we tested were about right where the measured ones are large, but 1 to 2 μB too high where those are about 2 μB or less. Plain r²SCAN also gives moments, small or large, to many metals that have no magnetic order."], "caution": "Some of these results are doubtful; see the notes after them.", "values": {"magnetic_order": "antiferromagnetic", "kind_of_order_is_decided_in_this_method": true, "net_moment_μB_per_formula_unit": 0.0, "site_moments_μB": {"Fe": [2.54, -2.54]}, "list_of_orders_from_another_structure_or_filling": [{"order": "the ground state's order (spins opposed in none of the Fe–Fe pairs at 2.48 Å, 2/3 at 3.95 Å and 2/3 at 6.84 Å)", "energy_meV_per_magnetic_atom": -72}, {"order": "spins opposed in none of the Fe–Fe pairs at 2.48 Å, 2/3 at 3.95 Å and 1/3 at 6.84 Å", "energy_meV_per_magnetic_atom": -58}, {"order": "spins opposed in none of the Fe–Fe pairs at 2.48 Å, 1/3 at 3.95 Å and 2/3 at 6.84 Å", "energy_meV_per_magnetic_atom": -32}, {"order": "parallel spins with another filling of the orbitals", "energy_meV_per_magnetic_atom": -19.6}, {"order": "parallel spins", "energy_meV_per_magnetic_atom": 0}, {"order": "spins opposed in all of the Fe–Fe pairs at 2.48 Å, none at 3.95 Å and none at 6.84 Å", "energy_meV_per_magnetic_atom": 299}]}, "structure": {"cell": {"a": 3.952, "c": 4.952}, "sites": [["Fe", "2a", 0, 0, 0], ["Ni", "2c", "1/3", "2/3", 0.25], ["Si", "2d", "1/3", "2/3", 0.75]], "relaxed_in": "r²SCAN", "starting_structure": "a calculated one from the Open Quantum Materials Database"}, "ground_state": {"method": "r²SCAN", "program": "dft", "energy_above_hull_meV_per_atom": 41}, "notes_on_the_results": {"notes": ["By their coarse meshes of k-points, the list's energies can be several meV off.", "The runs in the list of orders had another structure, spin state or filling of the orbitals than the ground state, so their energies don't measure the coupling of its spins.", "Another structure of this formula, one from the Materials Project in space group Pnma, lies 9 meV per atom below the crystal.", "Spins are parallel out to 2.48 Å, and opposed in 2/3 of the Fe–Fe pairs at 3.95 Å and in 2/3 at 4.66 Å. The spins form alternating (100) layers, 3.4 Å apart.", "This is the lowest state found from nine collinear starts. The list's distances and energies, per Fe, are from rougher runs with fewer k-points, on the structure to which parallel spins first relaxed. With the two compared states relaxed and with the full k-points, this state lies 41 meV per Fe below parallel spins. The list leaves out further states, from +86 up.", "Parallel spins gain 43 meV per Fe by a distortion that changes the crystal's symmetry, to which an opposed start led. No other order was obtained there.", "In its magnetic order, a distortion strains the crystal by up to 1.9% and shifts atoms by up to 0.05 Å, which is averaged out in the structure that is given."]}}